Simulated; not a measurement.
{"material": "amorphous SiO₂/largely crystalline HfO₂ with an oxide layer of Zr, at 10.9×10¹⁴ cations/cm²", "family": "thinner and thicker dipole layers between amorphous silica and largely crystalline hafnia", "design": {"dopant": "Zr", "codopant": null, "share": 50, "cations": 12}, "added_cations_1e14_per_cm2": {"Zr": 10.88}, "method": "Learned potentials made this structure. NEP89 quenched the two films, and PET-MAD relaxed them, and then, with every mass set to 25 u, melted the middle of the stack at 5000 K, held it at 3200 K for 4.5 ps, cooled it to 1400 K in 9 ps and then to 100 K, and relaxed it. r²SCAN at 500 eV (PAW, Γ point, dipole correction) then relaxed it for up to 12 steps, towards 0.12 eV/Å. Atoms tagged 0 stayed where the potentials put them, and those tagged 2 moved as one body. The undoped stacks' and crystalline oxides' values were calculated beforehand in the DFT code, with the same PAW files. A threshold shift is the vacuum step of a blank, which is the same stack with a layer of HfO₂, less this stack's. The blank's layer has as many cations as this one. What HSE06 adds to the blank is taken from a blank with eight. No cell was tested for whether bonds still join the silica to the hafnia.", "check_against_measurements": "At this dose the method failed its check. With La, Al and Y, mean shifts from the blank were 0.37 V off, where predicting no shift gives 0.29, though the three came out in the measured order. From the stack with no layer, which wasn't the check's zero, they were 0.20 V off. The measured values were interpolated or scaled from other doses, and the other elements and quantities are unchecked at this one. No measured shift was compared for Zr.", "limits": "There is no silicon channel, gate metal or fixed charge, and the layer was put at the interface by hand. The potentials have no explicit long-range electrostatics. PET-MAD's energies favour large dipoles more than r²SCAN's do, so it probably exaggerates differences between layers. The slab's free faces can set its gap. The melt's height is fixed by an assumed volume for each oxide, which the added thickness mostly repeats.", "note": "This is one small glass. Its step scatters from glass to glass by 0.6 to 1.2 V, depending on the layer, so only the mean of many is a prediction. A state's shares are as the DFT code divides it among the atoms, and another division would give other shares.", "zero_of_the_shifts": "The blank only adds HfO₂ to HfO₂, which should shift nothing, yet its vacuum step lies 0.41 ± 0.05 V from that of the stack with no layer, for an unknown cause. So the zero of these shifts is unsure by about that much, and those from the blank were mostly more negative than the measured ones. This layer's mean shift is negative from the blank and positive from the stack with no layer, so the calculation doesn't show which way it moves a threshold.", "threshold_shift_of_all_cells_V": {"mean": -0.118, "standard_error": 0.066, "cells": 128, "mean_from_the_stack_with_no_layer": 0.292}, "r2SCAN": {"vacuum_step_hafnia_less_silica_eV": -1.578, "slab_gap_eV": 3.983, "highest_filled_state_shares": {"O": 0.95, "Si": 0.0, "Hf": 0.05, "Zr": 0.0}, "lowest_empty_state_shares": {"O": 0.33, "Si": 0.0, "Hf": 0.07, "Zr": 0.6}, "threshold_shift_V": -0.366, "largest_force_left_eV_per_angstrom": 0.117, "dopants": {"Zr": {"effective_coordination_number": 5.21, "oxygen_bond_angstrom": 2.068, "share_of_its_oxygens_on_Si": 0.38, "share_of_its_oxygens_on_Hf": 0.4}}, "Si_O_Si_bridges": 40, "oxygens_on_one_Si": 16, "O_O_bonds": 0}, "structure_from_the_learned_potentials": {"cell_angstrom": [10.5, 10.5, 30.0], "elements": "O O O O O Si Si O O O O O O O Si O O Si O O O Si Si Si Si O O Si O O O Si O Si O O O O O O O Si O O O Si O Si O O Si Si O O Si O Si O O Si Si O O O Si O Si O O Si O Si Hf Hf Hf Hf Hf O O O O Hf O O Hf O Hf Hf Hf O O O O Hf O Hf O O O O O O O O O O O O O O O Hf Hf O Hf O Hf O O O Hf O Hf O O O O Hf O Hf O Hf Hf Hf O O O O O O O O O Hf Zr O Zr O O O O Zr O Zr O O Zr O O O O O O O Zr O O O Zr O O O Zr Zr O O Zr O Zr Zr", "tags": "111011110011111000011110100010110000011011011000010000010010110001100001212121212122212122111222111222212211211212212212111122111111212212212211111111111111111111111111111111111111", "positions_angstrom": [[9.817, 6.672, 13.177], [2.628, 7.545, 10.134], [2.052, 4.549, 9.851], [6.349, 4.383, 5.507], [6.913, 9.003, 8.988], [3.435, 7.136, 11.473], [2.332, 4.521, 11.447], [4.894, 6.479, 11.164], [3.03, 7.819, 5.86], [0.044, 4.913, 8.238], [7.882, 10.274, 11.149], [6.988, 4.921, 15.249], [6.609, 2.927, 9.564], [4.784, 2.017, 15.479], [5.317, 1.187, 14.149], [4.617, 9.996, 6.028], [5.6, 1.878, 5.514], [1.66, 4.864, 8.294], [2.139, 3.711, 7.262], [2.423, 5.992, 12.119], [7.305, 7.658, 11.188], [5.963, 5.618, 16.326], [2.498, 8.85, 9.169], [7.954, 4.515, 5.772], [6.427, 6.389, 10.635], [3.749, 8.804, 8.208], [10.024, 2.492, 7.193], [2.183, 3.877, 5.641], [4.575, 4.753, 16.275], [4.959, 3.397, 7.587], [7.9, 2.708, 11.891], [0.748, 2.636, 13.488], [3.728, 3.622, 5.211], [8.817, 10.15, 5.908], [9.662, 0.844, 5.176], [1.021, 2.878, 5.046], [1.15, 9.013, 8.206], [5.045, 1.786, 12.654], [6.395, 6.443, 9.014], [2.187, 6.271, 7.699], [1.913, 2.425, 14.58], [3.943, 2.222, 11.541], [5.723, 0.973, 7.986], [9.353, 8.543, 9.682], [3.566, 8.232, 12.609], [6.803, 7.678, 8.058], [1.872, 5.429, 5.232], [10.202, 9.527, 8.69], [5.679, 7.827, 6.889], [2.505, 1.614, 11.919], [5.149, 3.364, 5.959], [10.038, 2.383, 5.565], [9.385, 9.998, 7.409], [8.171, 4.303, 7.387], [5.798, 0.552, 6.404], [4.3, 1.995, 9.969], [9.48, 3.697, 8.135], [8.848, 3.365, 5.025], [2.637, 10.119, 10.115], [4.233, 8.568, 6.694], [7.879, 8.901, 10.302], [9.088, 3.417, 9.683], [7.244, 10.468, 6.024], [8.555, 5.945, 5.255], [9.135, 7.288, 5.974], [3.75, 3.827, 11.725], [5.358, 2.333, 8.778], [8.223, 7.359, 7.333], [0.26, 7.228, 6.152], [1.817, 6.752, 6.187], [8.934, 8.699, 5.173], [7.702, 3.558, 10.546], [0.9, 1.333, 24.538], [5.011, 4.902, 20.853], [3.494, 3.084, 23.454], [10.23, 8.16, 20.861], [8.742, 6.583, 23.43], [3.819, 3.245, 21.186], [2.378, 4.832, 23.158], [6.647, 4.174, 19.989], [7.623, 4.834, 23.146], [2.618, 3.236, 19.574], [4.865, 3.088, 24.927], [7.307, 10.078, 24.964], [6.159, 1.332, 24.55], [9.516, 3.39, 17.314], [3.495, 6.585, 23.451], [5.575, 1.487, 17.503], [8.74, 10.083, 23.429], [2.051, 3.081, 24.975], [1.114, 3.269, 21.142], [9.671, 8.658, 15.863], [6.489, 8.423, 18.831], [6.16, 4.833, 24.547], [10.109, 3.083, 24.905], [0.904, 4.831, 24.54], [3.222, 8.575, 16.338], [9.727, 5.428, 15.801], [9.31, 1.413, 15.632], [4.904, 1.34, 22.968], [4.905, 8.334, 22.967], [7.308, 6.583, 24.961], [2.05, 6.584, 24.967], [6.644, 9.698, 21.054], [7.624, 8.333, 23.143], [10.151, 1.337, 22.949], [9.62, 1.787, 19.181], [9.03, 3.091, 21.237], [10.152, 8.337, 22.95], [9.119, 5.017, 19.175], [1.291, 10.309, 17.588], [6.161, 8.331, 24.545], [7.626, 6.488, 19.399], [7.308, 3.084, 24.963], [0.903, 8.334, 24.538], [3.708, 6.654, 21.316], [3.493, 10.086, 23.45], [4.864, 10.086, 24.922], [4.352, 10.462, 18.201], [2.049, 10.084, 24.971], [2.412, 6.651, 19.63], [8.938, 6.512, 21.306], [7.986, 3.136, 18.944], [8.918, 10.409, 17.691], [10.11, 6.584, 24.905], [4.864, 6.585, 24.927], [1.387, 8.637, 19.814], [5.165, 8.431, 20.838], [0.977, 6.526, 21.078], [5.058, 8.642, 17.329], [6.329, 10.175, 16.6], [10.302, 4.845, 20.868], [8.741, 3.084, 23.43], [0.015, 1.611, 20.955], [2.376, 1.336, 23.155], [10.152, 4.832, 22.952], [8.666, 9.739, 13.782], [2.379, 8.337, 23.157], [4.902, 4.838, 22.967], [3.652, 9.846, 21.167], [10.108, 10.089, 24.904], [7.623, 1.333, 23.152], [9.425, 10.148, 21.019], [7.832, 9.97, 19.511], [10.309, 8.526, 13.725], [1.354, 7.335, 14.722], [0.524, 4.885, 17.312], [1.269, 4.82, 19.282], [3.888, 8.067, 19.046], [10.44, 1.434, 12.701], [1.817, 4.851, 15.766], [8.342, 0.946, 12.638], [3.983, 2.61, 18.017], [3.174, 3.322, 16.115], [1.15, 3.927, 12.451], [8.935, 8.111, 19.326], [8.231, 10.197, 15.776], [5.632, 7.203, 16.068], [0.686, 9.178, 12.104], [7.089, 2.846, 17.093], [7.208, 5.031, 11.015], [6.882, 1.304, 19.11], [1.338, 9.801, 14.74], [10.447, 0.36, 9.614], [3.085, 9.008, 14.354], [10.002, 3.522, 14.158], [4.597, 10.264, 14.274], [6.968, 1.142, 14.244], [1.143, 0.315, 11.175], [1.233, 6.855, 17.773], [1.783, 1.264, 19.869], [6.215, 6.643, 20.8], [10.445, 1.351, 17.351], [2.746, 10.077, 19.385], [6.787, 5.7, 17.76], [1.537, 2.939, 17.506], [0.512, 5.523, 14.132], [3.727, 5.061, 19.288], [1.058, 8.524, 16.605], [8.475, 3.685, 15.6]]}, "structure_after_r2SCAN": {"cell_angstrom": [10.5, 10.5, 30.0], "elements": "O O O O O Si Si O O O O O O O Si O O Si O O O Si Si Si Si O O Si O O O Si O Si O O O O O O O Si O O O Si O Si O O Si Si O O Si O Si O O Si Si O O O Si O Si O O Si O Si Hf Hf Hf Hf Hf O O O O Hf O O Hf O Hf Hf Hf O O O O Hf O Hf O O O O O O O O O O O O O O O Hf Hf O Hf O Hf O O O Hf O Hf O O O O Hf O Hf O Hf Hf Hf O O O O O O O O O Hf Zr O Zr O O O O Zr O Zr O O Zr O O O O O O O Zr O O O Zr O O O Zr Zr O O Zr O Zr Zr", "tags": "111011110011111000011110100010110000011011011000010000010010110001100001212121212122212122111222111222212211211212212212111122111111212212212211111111111111111111111111111111111111", "positions_angstrom": [[9.89, 6.698, 13.093], [2.62, 7.54, 10.116], [2.072, 4.547, 9.842], [6.349, 4.383, 5.507], [6.905, 9.008, 8.975], [3.452, 7.148, 11.441], [2.372, 4.533, 11.43], [4.903, 6.476, 11.146], [3.03, 7.819, 5.86], [0.044, 4.913, 8.238], [7.868, 10.298, 11.111], [7.01, 4.99, 15.108], [6.603, 2.926, 9.582], [4.816, 2.046, 15.412], [5.364, 1.21, 14.099], [4.617, 9.996, 6.028], [5.6, 1.878, 5.514], [1.66, 4.864, 8.294], [2.139, 3.711, 7.262], [2.459, 6.001, 12.111], [7.299, 7.674, 11.176], [6.002, 5.673, 16.214], [2.496, 8.851, 9.163], [7.954, 4.515, 5.772], [6.439, 6.394, 10.629], [3.749, 8.804, 8.208], [10.024, 2.492, 7.193], [2.183, 3.877, 5.641], [4.619, 4.799, 16.178], [4.959, 3.397, 7.587], [7.925, 2.736, 11.9], [0.774, 2.656, 13.457], [3.728, 3.622, 5.211], [8.817, 10.15, 5.908], [9.662, 0.844, 5.176], [1.021, 2.878, 5.046], [1.15, 9.013, 8.206], [5.091, 1.8, 12.605], [6.4, 6.444, 9.01], [2.187, 6.271, 7.699], [1.935, 2.453, 14.553], [3.968, 2.237, 11.517], [5.723, 0.973, 7.986], [9.348, 8.547, 9.677], [3.582, 8.285, 12.53], [6.803, 7.678, 8.058], [1.872, 5.429, 5.232], [10.202, 9.527, 8.69], [5.679, 7.827, 6.889], [2.535, 1.638, 11.919], [5.149, 3.364, 5.959], [10.038, 2.383, 5.565], [9.385, 9.998, 7.409], [8.171, 4.303, 7.387], [5.798, 0.552, 6.404], [4.285, 2.004, 9.942], [9.48, 3.697, 8.135], [8.848, 3.365, 5.025], [2.653, 10.124, 10.103], [4.233, 8.568, 6.694], [7.872, 8.913, 10.286], [9.09, 3.407, 9.678], [7.244, 10.468, 6.024], [8.555, 5.945, 5.255], [9.135, 7.288, 5.974], [3.79, 3.844, 11.708], [5.363, 2.336, 8.771], [8.223, 7.359, 7.333], [0.26, 7.228, 6.152], [1.817, 6.752, 6.187], [8.934, 8.699, 5.173], [7.709, 3.566, 10.544], [0.927, 1.386, 24.44], [5.05, 4.964, 20.758], [3.521, 3.136, 23.356], [10.255, 8.21, 20.762], [8.77, 6.636, 23.332], [3.863, 3.302, 21.097], [2.405, 4.885, 23.06], [6.714, 4.283, 19.882], [7.65, 4.887, 23.048], [2.653, 3.282, 19.504], [4.892, 3.14, 24.829], [7.334, 10.131, 24.866], [6.186, 1.385, 24.452], [9.53, 3.417, 17.209], [3.522, 6.638, 23.353], [5.609, 1.537, 17.423], [8.768, 10.136, 23.331], [2.078, 3.134, 24.877], [1.144, 3.312, 21.062], [9.73, 8.703, 15.793], [6.525, 8.459, 18.744], [6.187, 4.886, 24.449], [10.136, 3.136, 24.807], [0.931, 4.884, 24.442], [3.255, 8.618, 16.287], [9.756, 5.472, 15.719], [9.377, 1.416, 15.539], [4.931, 1.392, 22.87], [4.932, 8.386, 22.869], [7.335, 6.636, 24.863], [2.077, 6.637, 24.869], [6.667, 9.762, 20.955], [7.651, 8.386, 23.045], [10.179, 1.39, 22.851], [9.663, 1.847, 19.086], [9.062, 3.15, 21.136], [10.179, 8.39, 22.852], [9.192, 5.076, 19.049], [1.331, 10.357, 17.495], [6.188, 8.384, 24.447], [7.653, 6.52, 19.303], [7.335, 3.137, 24.865], [0.93, 8.387, 24.44], [3.736, 6.702, 21.221], [3.52, 10.139, 23.352], [4.891, 10.139, 24.824], [4.396, 10.511, 18.127], [2.076, 10.137, 24.873], [2.442, 6.699, 19.544], [8.963, 6.554, 21.203], [8.027, 3.185, 18.844], [8.96, 10.461, 17.612], [10.138, 6.637, 24.807], [4.891, 6.638, 24.829], [1.412, 8.693, 19.726], [5.195, 8.484, 20.747], [1.002, 6.581, 20.984], [5.102, 8.693, 17.249], [6.37, 10.225, 16.541], [10.338, 4.892, 20.776], [8.768, 3.137, 23.332], [0.04, 1.66, 20.859], [2.403, 1.389, 23.057], [10.179, 4.885, 22.854], [8.701, 9.754, 13.719], [2.406, 8.39, 23.059], [4.929, 4.891, 22.869], [3.676, 9.893, 21.075], [10.135, 10.142, 24.806], [7.65, 1.386, 23.054], [9.441, 10.198, 20.92], [7.857, 10.012, 19.418], [10.352, 8.55, 13.658], [1.387, 7.369, 14.672], [0.521, 4.922, 17.262], [1.314, 4.864, 19.216], [3.921, 8.118, 18.96], [10.472, 1.461, 12.666], [1.844, 4.892, 15.723], [8.378, 0.958, 12.591], [4.008, 2.649, 17.94], [3.204, 3.379, 16.055], [1.19, 3.942, 12.422], [8.966, 8.151, 19.23], [8.272, 10.222, 15.707], [5.66, 7.258, 15.975], [0.672, 9.207, 12.015], [7.109, 2.908, 17.0], [7.227, 5.042, 11.011], [6.923, 1.366, 19.021], [1.402, 9.835, 14.64], [10.448, 0.374, 9.595], [3.142, 9.032, 14.297], [10.037, 3.558, 14.103], [4.668, 10.274, 14.224], [7.013, 1.173, 14.202], [1.168, 0.358, 11.134], [1.252, 6.892, 17.707], [1.81, 1.299, 19.797], [6.241, 6.703, 20.705], [10.49, 1.397, 17.257], [2.78, 10.128, 19.291], [6.847, 5.75, 17.634], [1.554, 2.995, 17.452], [0.568, 5.552, 14.07], [3.769, 5.108, 19.198], [1.106, 8.555, 16.54], [8.48, 3.755, 15.502]]}, "run_times": ["melt and quench of 2 cells with the learned potential PET-MAD, 64 runs (180 atoms): 3,702 to 5,894 s each on 4 vCPUs (AMD EPYC, Intel Xeon).", "r²SCAN relaxation, 128 runs (180 atoms): 91 to 1,520 s each on 16 vCPUs (AMD EPYC, Intel Xeon).", "HSE06 single point, 4 runs (180 atoms): 464 to 622 s each on 16 vCPUs (AMD EPYC)."]}